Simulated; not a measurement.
{"formula": "Nb4Cr3Ru", "space_group": "Pmmm", "property": "magnetic ground state among collinear orders", "method": {"name": "r²SCAN", "program": "dft", "known_error": "On metals of V to Ni other than oxides and halides in our tests, it told rightly whether a magnet has a net moment or is an antiferromagnet in 82 of 96, made strong magnets' net moments 14% too large on average, and gave moments to 13 of 22 that have no magnetic order. Its competing phases and elements may have used any of our builds. Put on one zero, their energies agreed within 0.13 meV per atom in nine of ten, but about one magnetic run in fifty ended in another state."}, "notes": ["The moments are spins alone, and a site's is that within a sphere whose radius is about 0.4 of its atom's shortest bond.", "A label such as Nb1 counts that element's sites, in the structure's order.", "Moments that are too large can reverse the polarisation's sign, as they do in iron.", "r²SCAN puts the magnetic metals Cr, Fe and Co too low in energy beside many of their compounds, so one that has been made can seem unstable, most of all where that element is among its competing phases.", "In our tests r²SCAN made most magnetic metals' net moments too large, a few by over half. A weak moment can be several times too large, and even a large one may not be real."], "caution": "Some of these results are doubtful; see the notes after them.", "structure": {"cell": {"a": 3.11, "b": 4.438, "c": 8.747}, "sites": [["Nb", "1a", 0, 0, 0], ["Nb", "1c", 0, 0, 0.5], ["Nb", "2r", 0, 0.5, 0.244], ["Cr", "1f", 0.5, 0.5, 0], ["Cr", "2s", 0.5, 0, 0.2503], ["Ru", "1h", 0.5, 0.5, 0.5]], "relaxed_in": "r²SCAN", "starting_structure": "a guess, made by putting other elements into a known structure and scaling its cell"}, "values": {"magnetic_order": "ferromagnetic", "kind_of_order_is_decided_in_this_method": true, "net_moment_μB_per_formula_unit": 1.51, "magnetisation_T": 0.15, "site_moments_μB": {"Nb1": -0.32, "Nb2": -0.25, "Nb3": -0.28, "Cr1": 0.85, "Cr2": 1.01, "Ru": 0.06}, "spin_polarisation_at_fermi_level_percent": -47, "list_of_orders": [{"order": "parallel spins", "energy_meV_per_magnetic_atom": 0}, {"order": "spins opposed in all of the Cr2–Nb1 pairs at 2.68 Å, none of the Cr1–Cr1 pairs at 3.11 Å, none of the Cr2–Cr2 pairs at 3.11 Å, half at 4.37 Å and none at 4.44 Å", "energy_meV_per_magnetic_atom": 21}, {"order": "spins opposed in all of the Cr2–Nb1 pairs at 2.68 Å, half of the Cr1–Cr1 pairs at 3.11 Å, half of the Cr2–Cr2 pairs at 3.11 Å, none at 4.37 Å and none at 4.44 Å (0.2 μB on only half of the Nb and 0.6 μB on Cr)", "energy_meV_per_magnetic_atom": 27}]}, "ground_state": {"method": "r²SCAN", "program": "dft", "energy_above_hull_meV_per_atom": 126}, "notes_on_the_results": {"notes": ["By their coarse meshes of k-points, the list's energies can be several meV off.", "The polarisation is averaged over about 0.1 eV, and is negative since it favours the minority spin.", "The opposed moments on Nb are too small to count in the order's name, and over 0.5 μB they would make it ferrimagnetic.", "This is the lowest state found from 24 collinear starts. The list's distances and energies, per Cr, are from rougher runs with fewer k-points, on the structure relaxed from parallel spins. With the two compared states relaxed and with the full k-points, the best other state lies 16.9 meV per Cr higher. The list leaves out further states, from +31 up."]}}